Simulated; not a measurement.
{"fragment": "CH3CH2CH2CH2", "formula": "C4H9", "face": "W(110)", "about": "Part of a network of reactions for the thermal atomic layer deposition of W on itself. The slab was cut from the crystal at rev-vdW-DF2's lattice (a = 3.172 Å), and is 6.7 Å thick, with its lowest 50% of atoms held. In rev-vdW-DF2's tests of this slab with Cl, CO and an adatom, a finer k-mesh than the energies' moved an energy of adsorption by up to 0.04 eV (2.1%), a wider cell (where the site was the same) by 0.010 eV (0.5%), and more held layers by 0.02 eV (0.8%), where the percentages are of those energies' mean size.", "method": "Plane-wave PAW DFT. rev-vdW-DF2 made the structures and vibrations, from starts that learned potentials proposed, and r²SCAN+rVV10, optB88-vdW and RPBE are single points on those structures. optB88-vdW is close kin to rev-vdW-DF2, so their agreement shows little, and RPBE has no dispersion, so it binds large fragments too weakly. A star marks what is adsorbed. Each fragment is alone in its cell on a clean face, where a film that grows is crowded and rough. Energies are electronic, with no zero-point energy unless they say so. The slab is W64, with its lowest 32 atoms held, in a cell of 1.14 nm² by 27.5 Å, with a dipole correction. Its k-mesh is 3×3 for structures and 3×3 for energies, which are extrapolated from a Gaussian smearing of 0.2 eV. Each energy had a search for lower electronic states. rev-vdW-DF2's also tested for a magnet, and the other methods have spin only where it found one. Free molecules and solids were relaxed in rev-vdW-DF2 too, in cells and meshes of their own, and each method has one cutoff for them and the slab. Atoms count as bonded within 1.22 times the sum of their covalent radii plus 0.1 Å, and hollows of different stacking aren't told apart. Wavenumbers are with the slab held still, so by the reduced mass the stretch of a bond to one of its atoms is too low, by up to about half where that atom is much the lighter.", "search": "The learned potential PET-MAD relaxed 112 starts, which were made by docking it at random sites. It then tried 64 changes to the lowest. Another learned potential relaxed 144 more starts. DFT relaxed 5 of the proposed structures.", "known_errors": ["Against 9 binding energies of H, O and small molecules on Ru, Rh and Ir, derived from measurements, the mean absolute error was 0.33 eV (29% of the mean size) in rev-vdW-DF2, 0.49 (43%) in r²SCAN+rVV10, 0.33 (29%) in optB88-vdW and 0.29 (25%) in RPBE. In rev-vdW-DF2, all of them were too strong. RPBE's error is mostly that of NH₃ and two alkanes, which it binds too weakly or not at all. In rev-vdW-DF2, 7 differences between them of over 0.2 eV (0.61 on average) were 25% off, and 100% had the right sign. So rev-vdW-DF2 missed our pass mark (0.2 eV and 25%, with differences under 50% off and 85% right in sign). Trends between faces are barely tested. No measured case had a halogen, a precursor or a large ligand, or was on Mo or a compound.", "A random 75 early fragments were searched again, about three times as hard and from another seed. In rev-vdW-DF2 that found a state over 0.1 eV lower (3% of a mean formation energy) in 6 of them, by at most 0.8 eV. The larger ones among them had had about 50 to 65 starts on PET-MAD, where later ones have 112."], "first_starts_that_became_something_else_on_PET-MAD": {"CH3CH2CHCH2* + H*": 2}, "formation_energy_eV": {"reaction": "4 CH4(g) → CH3CH2CH2CH2* + 3.5 H2(g)", "rev-vdW-DF2": 1.4, "r²SCAN+rVV10": 1.42, "optB88-vdW": 1.5, "RPBE": 2.87, "range": "1.47 eV, 82% of their mean size (0.10 eV without RPBE)", "signs": "agree"}, "in_rev-vdW-DF2": {"bonded": "C to 3 W; H to 1 W (×2); C to 1 W", "bonds_to_the_slab_Å": {"C1–W(s)": [2.26, 2.47, 2.48], "H2–W(s)": [2.16], "C4–W(s)": [2.52], "H5–W(s)": [2.0]}, "own_bonds_Å": {"C1–H2": 1.14, "C1–C4": 1.52, "C4–H5": 1.18, "C4–C7": 1.53, "C7–C10": 1.52}, "bader_charge_e": -0.51, "bader_charges_e": {"C1": -0.48, "C4": -0.02, "C7": 0.06, "C10": 0.02}, "work_function_eV": {"clean": 5.02, "with_it": 4.25}, "d_band_centre_of_the_bonded_atoms_when_clean_eV": 0.0, "largest_move_of_a_slab_atom_Å": 0.08, "wavenumbers_cm-1": "35 57 116 149 198 233 287 332 435 481 646 680 811 856 971 1028 1031 1056 1134 1139 1216 1228 1264 1281 1311 1366 1414 1438 1444 1560 2102 2515 2531 2885 2911 2942 2963 2983 3016", "poses_and_their_eV_above_it_on_the_structures_mesh": [["C to 3 W; H to 1 W (×2); C to 1 W", 0.0], ["C to 3 W; H to 1 W (×3); C to 1 W", 0.02]], "structure_Å": "C1 0.00 0.00 1.77; H2 -0.02 1.10 2.07; H3 -1.04 -0.36 2.08; C4 1.07 -0.72 2.59; H5 1.85 -1.30 1.93; H6 0.62 -1.55 3.16; C7 1.94 0.19 3.47; H8 1.31 0.57 4.29; H9 2.24 1.06 2.87; C10 3.17 -0.53 4.00; H11 3.77 0.13 4.65; H12 2.90 -1.42 4.59; H13 3.82 -0.86 3.18; W(s) -1.54 -0.85 0.03; W(s) 0.28 1.72 0.02; W(s) 1.22 -0.87 0.08"}, "run_times": ["a search for a fragment's poses with the learned potential PET-MAD (77 atoms): 381 s on 16 vCPUs (AMD EPYC).", "relaxations with a learned potential, and not DFT (77 atoms): 23 s on one shared H100.", "rev-vdW-DF2 relaxation of a slab, 6 runs (64 to 77 atoms): 78 to 880 s each on 16 vCPUs (AMD EPYC, Intel Xeon).", "rev-vdW-DF2 single point on a slab, with a search for lower electronic states, 3 runs (64 to 77 atoms): 57 to 1,025 s each on 16 vCPUs (AMD EPYC, Intel Xeon).", "r²SCAN+rVV10 single point on a slab, with a search for lower electronic states, 2 runs (64 to 77 atoms): 210 to 232 s each on 16 vCPUs (AMD EPYC, Intel Xeon).", "optB88-vdW single point on a slab, with a search for lower electronic states, 2 runs (64 to 77 atoms): 48 to 65 s each on 16 vCPUs (AMD EPYC).", "RPBE single point on a slab, with a search for lower electronic states, 2 runs (64 to 77 atoms): 45 to 58 s each on 16 vCPUs (AMD EPYC, Intel Xeon).", "rev-vdW-DF2 force constants of an adsorbate by finite differences in the DFT code, 3 runs (77 atoms): 724 to 1,562 s each on 16 vCPUs (AMD EPYC)."]}